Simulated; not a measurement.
{"formula": "HoCo3Cu2", "space_group": "P6/mmm", "property": "surface energy and work function", "of": {"face": "(1 0 -1 1)", "terminations": ["Cu, with Co at 0.49 Å beneath it as cut", "HoCo2, with Cu at 0.98 Å beneath it as cut"]}, "method": {"name": "r²SCAN on a slab", "program": "our DFT code", "known_error": "In our r²SCAN tests on four faces of Fe and Ni, work functions were 0.25 to 1.0 eV too low, and Fe's mean surface energy matched measurement; other magnets' are untested."}, "notes": ["The slab was started in the crystal's magnetic order, and no other was tried at the face.", "The surface stress is rough: in our test on one face of a metal, it went from 0.8 to 1.9 N/m with the mesh and the thickness.", "The moments are sizes, for each element's outermost atoms, however deep those lie. Each is within a sphere whose radius is about 0.4 of its atom's shortest bond, so a change in that bond at the face changes the value by that alone.", "The slab's two sides differ, so its energy and stress are their means, and any pair of numbers is in the order of the terminations.", "The slab is bare and stoichiometric. A learned potential (PET-OMat) chose its cut and starting positions, from which r²SCAN relaxed it, with its middle held. A reconstruction may have been missed, and no other thickness was tried.", "The remaining notes are on the crystal's structure and ground state.", "Ho is calculated as trivalent, with its 4f electrons held in the core, so their moment and levels are left out. Its PAW file is pslibrary's, regenerated with an added f projector that was set by agreement with VASP.", "r²SCAN puts the magnetic metals Cr, Fe and Co too low in energy beside many of their compounds, so one that has been made can seem unstable, most of all where that element is among its competing phases.", "r²SCAN can give a metal moments that are too large, or that the real one lacks, and can choose the wrong order."], "values": {"mean_surface_energy_J_per_m2": 1.97, "work_function_eV": [4.18, 3.84], "mean_tensile_surface_stress_averaged_over_directions_N_per_m": 1.4, "outer_atoms_move_out_from_slab_middle_A": [{"Cu": -0.06}, {"Co": -0.13, "Ho": -0.25}], "moment_within_spheres_of_topmost_atoms_μB": [{"Co": 1.95}, {"Co": 1.77}], "their_moment_within_spheres_in_the_crystal_μB": [{"Co": 1.73}, {"Co": 1.73}]}, "structure": {"cell": {"a": 4.844, "c": 4.105}, "sites": [["Ho", "1a", 0, 0, 0], ["Co", "3g", 0.5, 0, 0.5], ["Cu", "2c", "1/3", "2/3", 0]], "relaxed_in": "r²SCAN", "starting_structure": "a calculated one from the Materials Project", "slab": {"atoms": 48, "thickness_A": 11.7, "surface_cell": {"a": 4.84, "b": 11.74, "gamma": 90.0}}}, "ground_state": {"method": "r²SCAN", "program": "our DFT code", "energy_above_hull_meV_per_atom": 46, "magnetic_order_without_4f_moments": "antiferromagnetic"}, "notes_on_the_results": {"notes": ["The cut breaks 21.1 Co–Cu (2.48 Å), 21.1 Ho–Co (3.17 Å), 10.6 Ho–Cu (2.80 Å), 7.0 Co–Co (2.42 Å) and 3.5 Cu–Cu (2.80 Å) bonds per nm², for the two new faces together.", "Another cut of this face gives 2.0 J/m², as the mean of its two sides.", "Another cut of this face gives 2.02 J/m²."]}, "run_times": {"this_property": ["The learned potential PET-OMat, first guess at the structure, which DFT may not use (12 atoms): 11 s on 4 vCPUs (AMD EPYC).", "The learned potential PET-OMat, screening and relaxations of candidate slabs, 3 runs (at most 96 atoms): from 39 s (1 face) to 4.5 min (12 faces) on 16 vCPUs, summing to 7.2 min.", "Our DFT code, r²SCAN relaxation in a fixed cell, 5 runs (spin-polarised, cell with vacuum): from 41 s (24 atoms, 64 k-points, 4 steps) to 9.0 min (48 atoms, 32 k-points, 5 steps) on 16 vCPUs (AMD EPYC), summing to 27 min.", "Our DFT code, r²SCAN single point, 8 runs (spin-polarised): from 30 s (12 atoms, 1,152 k-points) to 8.6 min (48 atoms, 60 k-points, cell with vacuum) on 16 vCPUs (AMD EPYC), summing to 32 min.", "Together these used 17 vCPU-hours.", "These runs were for 5 cuts of its faces together."]}}